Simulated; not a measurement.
{"title": "PH₃(g) → PH₂* + H*, at the two atoms of one dimer (bare As and bare As) on AlAs(001)-c(4×4)β", "sort": "dissociative adsorption", "process": "epitaxy on AlAs from the vapour, or its doping, pretreatment or contamination", "equation": "PH₃(g) → PH₂* + H*", "surface": "AlAs(001)-c(4×4)β: blocks of three As dimers on a whole layer of As. It is clean. The site is the two atoms of one dimer (As and As), which are bare. That dimer is the middle one of its block. In the equation, * marks a group on the surface.", "molecules": ["phosphine"], "series": [{"series": "dissociative adsorption, as the crystal changes (reaction: PH₃(g) → PH₂* + H*; face: (001)-c(4×4)β; cover of the other sites: none; at the two atoms of one dimer (bare As and bare As))", "what_changes": "the crystal", "here": "AlAs"}, {"series": "dissociative adsorption, as the face changes (reaction: PH₃(g) → PH₂* + H*; crystal: AlAs; cover of the other sites: none)", "what_changes": "the face", "here": "(001)-c(4×4)β, at the two atoms of one dimer (bare As and bare As)"}, {"series": "dissociative adsorption, as the reaction changes (crystal: AlAs; face: (001)-c(4×4)β; cover of the other sites: none; at the two atoms of one dimer (bare As and bare As))", "what_changes": "the reaction", "here": "PH₃(g) → PH₂* + H*"}], "method": {"slab": "The slab has 8 atomic layers, and was built at the bulk's r²SCAN+rVV10 lattice constants. Its lowest two layers are held, as is the underside's ending of H on three dangling bonds in four. The top's reconstruction and cover were chosen, and weren't tested against others. For this record DFT relaxed all but the 28 held atoms of the slab's 74 (Al₂₄As₃₈H₁₂), in a periodic cell of 11.33 by 11.33 Å at 90° (1.28 nm²) that is 27.5 Å high. Any DFT that went into making the slab beforehand, as for its lattice constants, was done in our DFT code, another plane-wave PAW code.", "dft": "Plane-wave PAW DFT in VASP 6.6.1, with a cutoff of 500 eV, a 2×2 mesh of k-points shifted from Γ by 0.5 and 0.5 of a step, Gaussian smearing of 0.02 eV and a dipole correction. Each gas is one molecule in a box, at the same cutoff. The PAW datasets are VASP's Al, As_d, H_GW and P_h, whose projectors are applied in real space on slabs. Structures were converged on r²SCAN+rVV10's own forces, to 0.03 eV/Å unless a doubt says otherwise, by our optimiser, in which a learned potential only chooses the next point. Each energy is then a single point from a fresh start, with its total moment held at a whole number. Where a closed shell on a slab had orbitals that polarise easily, or a narrow gap, a start with opposed moments was tried too, and a triplet if that won, if the gap was narrow or, in r²SCAN+rVV10, if one atom had filled and empty levels close together. A molecule with a small gap was tried at other total moments. Other methods began from r²SCAN+rVV10's moments, and on a slab kept an open shell's total. The lowest state is given, and that search can miss a lower one. The values in HSE06-D3(BJ), rev-vdW-DF2 and RPBE are such single points on r²SCAN+rVV10's structures, and not those methods' own minima or saddles. RPBE has no dispersion term, so can put a state that dispersion binds, as it does a large adsorbed molecule, far too high. Short launches in RPBE start each run, seed its spins, and print the charges of r²SCAN+rVV10's orbitals, which they then hold still. Their energies and forces, of which VASP can warn, aren't used.", "search": "Paths were searched with the potential PET-MAD (PET-MAD-S 1.6, learned from r²SCAN without spin), with D3(BJ) added. From 2 choices of reacting atoms it relaxed 112 poses with the bonds half made, tried to climb from 16 of them to saddles, and drove the bonds from 10 other starts, and found 11 paths, repeats included. 4 of the lowest paths were then tried in DFT. The record gives one that runs downhill from the gas if there is one, and otherwise the lowest, preferring those without side reactions. Each saddle has a negative curvature in DFT, and was followed down on both sides. A lower path, or another reaction altogether, may exist. Any barrier between the gas and the path's start wasn't searched for in DFT.", "zero_point_terms": "They are harmonic, from the vibrations of 10 atoms at and around the reacting bonds, with all the others held. Each is for r²SCAN+rVV10's own states, and needn't suit a method whose value is between others. DFT's are from central differences of 0.03 Å, which soften the turning of an X–H, so that a free H₂'s or HF's reads up to about 200i cm⁻¹. "}, "known_errors": ["This sort of step missed our check against measurements. Against 3 measured activation energies of hydrides' and HCl's sticking on Si(001) and Ge(001), with zero-point terms added and the lowest of our mechanisms for each, r²SCAN+rVV10 was off by 0.33 eV on average (98% of their mean size), and too low in each. On the same structures the error was 0.26 eV (77%) in HSE06-D3(BJ), 0.21 eV (62%) in rev-vdW-DF2, 0.19 eV (57%) in RPBE. An apparent activation energy of sticking is only a rough measure of the saddle's energy from the gas. These checks, and any counts of repeated searches, are from calculations in our DFT code, another code. On our DFT code's structures for 81 cases, VASP's barriers and energies differed from that code's by a mean 0.016 eV in r²SCAN+rVV10 (1.4% of their mean size), by 0.009 eV or less in HSE06-D3(BJ) and RPBE (under 1%), and by 0.031 eV in rev-vdW-DF2 (3%). In the 38 quickest of 64 cases that were repeated whole, r²SCAN+rVV10's values differed by a median 0.013 eV (1%). But three of those searches ended with another path or site, and had values up to fourfold, or 1.5 eV, apart.", "In 94 random steps of this kind, a second search with two to four times the tries found a path more than 0.1 eV lower, or one with no barrier, in 6, where barriers averaged 1.0 eV. Six slower ones hadn't ended, and neither search can find a mechanism that wasn't among its routes.", "In our DFT code, a finer k-mesh moved barriers and reaction energies by under 0.01 eV on average (under 1%), and by 0.17 eV at most.", "Energies are electronic ones, extrapolated to no smearing, with no zero-point, thermal or entropy terms and no spin–orbit coupling. They hold for this slab and coverage, and the slab's size wasn't varied for this case."], "doubts": ["Some of these results are doubtful; see the notes after them."], "reacting_bonds": {"site_and_mechanism": "PH₂ goes to a surface As atom and H to the other", "bonds_to_form": ["P75–As4", "H76–As6"], "bonds_to_break": ["P75–H76"], "bonds_free_to_break_or_stay": ["As4–As6"]}, "outcome": "One saddle was found on the path.", "values": [{"quantity": "barrier", "definition": "The energy of the saddle less that of the path's start.", "eV": {"r²SCAN+rVV10": 1.9, "HSE06-D3(BJ)": 1.96, "rev-vdW-DF2": 1.8, "RPBE": 1.92}, "agreement": "The slab's 3 methods with dispersion span 0.16 eV, or 8% of r²SCAN+rVV10's value.", "zero_point_term_to_add_eV": {"r²SCAN+rVV10": -0.1}}, {"quantity": "saddle's energy from the gas", "definition": "The energy of the saddle less that of the reactants apart. It's negative where the saddle lies below the gas's level.", "eV": {"r²SCAN+rVV10": 1.65, "HSE06-D3(BJ)": 1.6, "rev-vdW-DF2": 1.57, "RPBE": 2.06}, "agreement": "The slab's 3 methods with dispersion agree on the sign, and span 0.08 eV, or 5% of r²SCAN+rVV10's value. RPBE, without dispersion, has the same sign as r²SCAN+rVV10.", "zero_point_term_to_add_eV": {"r²SCAN+rVV10": -0.06}}, {"quantity": "reverse barrier", "definition": "The energy of the saddle less that of the path's end.", "eV": {"r²SCAN+rVV10": 0.57, "HSE06-D3(BJ)": 0.65, "rev-vdW-DF2": 0.52, "RPBE": 0.57}, "agreement": "The slab's 3 methods with dispersion span 0.13 eV, or 23% of r²SCAN+rVV10's value.", "zero_point_term_to_add_eV": {"r²SCAN+rVV10": -0.08}}, {"quantity": "largest rise", "definition": "Each method's own largest rise from one state to a later one, between the reactants and the products, among the states that it calculated. In r²SCAN+rVV10 it's from the path's start to the saddle.", "eV": {"r²SCAN+rVV10": 1.9, "HSE06-D3(BJ)": 1.96, "rev-vdW-DF2": 1.8, "RPBE": 2.06}, "agreement": "The slab's 3 methods with dispersion span 0.16 eV, or 8% of r²SCAN+rVV10's value.", "zero_point_term_to_add_eV": {"r²SCAN+rVV10": -0.1}}, {"quantity": "adsorption energy", "definition": "The energy of the path's start less that of the reactants apart. It's negative where the gas binds, before it reacts. Only places near the reacting sites were searched.", "eV": {"r²SCAN+rVV10": -0.26, "HSE06-D3(BJ)": -0.36, "rev-vdW-DF2": -0.23, "RPBE": 0.14}, "agreement": "The slab's 3 methods with dispersion agree on the sign, and span 0.13 eV, or 50% of r²SCAN+rVV10's value. RPBE, without dispersion, has the opposite sign to r²SCAN+rVV10.", "zero_point_term_to_add_eV": {"r²SCAN+rVV10": 0.04}}, {"quantity": "reaction energy", "definition": "The energy of the path's end less that of the reactants apart. It's negative where the step releases energy. The product is the minimum in which this path ends, and may not be the lowest.", "zero_point_term_to_add_eV": {"r²SCAN+rVV10": 0.02}}, {"quantity": "reaction energy to the lowest product found", "definition": "The same equation's energy, to the lowest product found, which DFT relaxed from a like state that this or another case had reached on the same face. This case's series take this value. Its route or site, before it relaxed: as in the same step on GaAs. In it As4 is bonded to H76, As11 and As10; As6 is bonded to P75, As12 and As14; P75 is bonded to H77, H78 and As6; H76 is bonded to As4.", "eV": {"r²SCAN+rVV10": -0.29, "HSE06-D3(BJ)": -0.48, "rev-vdW-DF2": -0.22, "RPBE": 0.29}, "agreement": "The slab's 3 methods with dispersion agree on the sign, and span 0.26 eV, or 90% of r²SCAN+rVV10's value. RPBE, without dispersion, has the opposite sign to r²SCAN+rVV10."}], "rate_constants": {"about": "log₁₀ of rates in s⁻¹ over one saddle at one site, by harmonic transition-state theory. Each takes its method's energies, and r²SCAN+rVV10's quantum vibrations of the atoms that the zero-point terms cover, with those under 50 cm⁻¹ raised to that. The spread is that of the methods with dispersion. It isn't the whole error, since tunnelling, other paths, anharmonic motion and the other atoms' entropy are left out. None is given where a barrier is too low for the theory, or from a molecule that the method binds by under 3kT. They haven't been checked against measurements, and aren't rates of growth or etching.", "tables": [{"of": "From the gas over the saddle. It's for a free site and an ideal gas at 1 Torr, and holds while adsorbed molecules mostly desorb again. None is given where they would mostly fill the site.", "rates": [{"celsius": 400, "log10_per_second": {"r²SCAN+rVV10": -9.1, "HSE06-D3(BJ)": -8.8, "rev-vdW-DF2": -8.6, "RPBE": -12.3}, "spread_in_decades": 0.5}, {"celsius": 550, "log10_per_second": {"r²SCAN+rVV10": -6.8, "HSE06-D3(BJ)": -6.6, "rev-vdW-DF2": -6.4, "RPBE": -9.4}, "spread_in_decades": 0.4}, {"celsius": 700, "log10_per_second": {"r²SCAN+rVV10": -5.2, "HSE06-D3(BJ)": -5.0, "rev-vdW-DF2": -4.8, "RPBE": -7.4}, "spread_in_decades": 0.4}]}, {"of": "From the path's start over the saddle. The molecule can desorb instead, so this doesn't rank gases by how readily they react.", "rates": [{"celsius": 400, "log10_per_second": {"r²SCAN+rVV10": -1.6, "HSE06-D3(BJ)": -2.0, "rev-vdW-DF2": -0.8, "RPBE": null}, "spread_in_decades": 1.2}, {"celsius": 550, "log10_per_second": {"r²SCAN+rVV10": 0.9, "HSE06-D3(BJ)": 0.5, "rev-vdW-DF2": null, "RPBE": null}}, {"celsius": 700, "log10_per_second": {"r²SCAN+rVV10": null, "HSE06-D3(BJ)": 2.3, "rev-vdW-DF2": null, "RPBE": null}}]}, {"of": "Backwards from the path's end over the saddle.", "rates": [{"celsius": 400, "log10_per_second": {"r²SCAN+rVV10": 9.0, "HSE06-D3(BJ)": 8.4, "rev-vdW-DF2": 9.4, "RPBE": 9.1}, "spread_in_decades": 1.0}, {"celsius": 550, "log10_per_second": {"r²SCAN+rVV10": 9.7, "HSE06-D3(BJ)": 9.3, "rev-vdW-DF2": 10.0, "RPBE": 9.8}, "spread_in_decades": 0.7}, {"celsius": 700, "log10_per_second": {"r²SCAN+rVV10": 10.2, "HSE06-D3(BJ)": 9.8, "rev-vdW-DF2": 10.5, "RPBE": 10.3}, "spread_in_decades": 0.7}]}]}, "notes": ["HSE06-D3(BJ)'s exact exchange is on VASP's coarser grid (PRECFOCK = Fast). "], "states": {"about": "All of these are r²SCAN+rVV10's, unless a key names another method. An atom's number is its place in the cell, and a bonded neighbour is any atom within about 1.3 times the sum of the covalent radii, which at a saddle can be a mere contact. Energies count from the surface before the step, with any arriving gas far away. An imaginary wavenumber is from DFT's curvature along a direction that the optimiser's model gave, so its size is roughly a lower limit. Stiff vibrations are the harmonic ones above 1300 cm⁻¹, of the atoms around the reacting bonds alone. A slab's gap and edges are those of the whole thin slab at its k-points, surface states and underside included, so they aren't the material's own. Those points omit Γ, so they can overstate even the slab's gap, and serve only to compare states. Where a molecule has no bound empty level, its LUMO is a state of its box. The dipole is the whole cell's, and is positive where its positive end is on top. Bader's charges are left out where their basins were doubtful, and on a slab with covalent bonds between like atoms, where their signs can mislead. Hirshfeld's are on another scale, and are usually several times smaller. ", "in_order": [{"state": "the surface before the step", "is": "a minimum", "lengths_Å": {"As4–As6": 2.58}, "bonded_neighbours_Å": {"As4": "As10 2.50, As11 2.50, As6 2.58", "As6": "As14 2.50, As12 2.50, As4 2.58"}, "hirshfeld_charges_e": {"As4": 0.07, "As6": 0.07}, "gap_eV": {"r²SCAN+rVV10": 1.17, "HSE06-D3(BJ)": 1.63}, "band_edges_from_the_vacuum_eV": {"r²SCAN+rVV10": {"highest_filled": -5.33, "lowest_empty": -4.15}, "HSE06-D3(BJ)": {"highest_filled": -5.55, "lowest_empty": -3.92}}, "dipole_e_Å": -0.37}, {"state": "the arriving gas", "is": "a molecule of PH₃", "lengths_Å": {"P75–H76": 1.42}, "stiff_vibrations_per_cm": [2391, 2400, 2401], "bonded_neighbours_Å": {"P75": "H76 1.42, H78 1.42, H77 1.42", "H76": "P75 1.42"}, "hirshfeld_charges_e": {"P75": 0.04, "H76": -0.01}, "homo_lumo_gap_eV": {"r²SCAN+rVV10": 6.75, "HSE06-D3(BJ)": 6.92}}, {"state": "the path's start", "is": "a minimum", "energy_eV": -0.26, "lengths_Å": {"P75–As4": 3.63, "H76–As6": 3.6, "P75–H76": 1.42, "As4–As6": 2.57}, "stiff_vibrations_per_cm": [2378, 2394, 2413], "bonded_neighbours_Å": {"As4": "As10 2.50, As11 2.51, As6 2.57", "As6": "As12 2.50, As14 2.51, As4 2.57", "P75": "H76 1.42, H77 1.42, H78 1.42", "H76": "P75 1.42"}, "hirshfeld_charges_e": {"As4": 0.07, "As6": 0.07, "P75": 0.07, "H76": -0.01}, "gap_eV": {"r²SCAN+rVV10": 1.19, "HSE06-D3(BJ)": 1.65}, "dipole_e_Å": -0.12}, {"state": "the saddle", "is": "a saddle", "energy_eV": 1.65, "lengths_Å": {"P75–As4": 2.55, "H76–As6": 1.66, "P75–H76": 1.9, "As4–As6": 2.54}, "angles_deg": {"H76–P75–As4": 80, "As6–As4–P75": 73, "P75–H76–As6": 117, "As4–As6–H76": 85}, "imaginary_wavenumber_per_cm": 742, "stiff_vibrations_per_cm": [1360, 2338, 2402], "bonded_neighbours_Å": {"As4": "As11 2.50, As6 2.54, As10 2.92, P75 2.55", "As6": "H76 1.66, As14 2.48, As12 2.52, As4 2.54", "P75": "H78 1.42, H77 1.42, As4 2.55", "H76": "As6 1.66"}, "hirshfeld_charges_e": {"As4": 0.12, "As6": 0.13, "P75": 0.03, "H76": -0.01}, "gap_eV": {"HSE06-D3(BJ)": 1.4}, "dipole_e_Å": -0.07}, {"state": "the path's end", "is": "a minimum", "lengths_Å": {"P75–As4": 2.42, "H76–As6": 1.52, "P75–H76": 3.17, "As4–As6": 2.52}, "stiff_vibrations_per_cm": [2163, 2320, 2369], "bonded_neighbours_Å": {"As4": "P75 2.42, As6 2.52, As11 2.53", "As6": "H76 1.52, As14 2.47, As12 2.52, As4 2.52", "P75": "H77 1.42, H78 1.43, As4 2.42", "H76": "As6 1.52"}, "hirshfeld_charges_e": {"As4": 0.14, "As6": 0.16, "P75": -0.01, "H76": 0.01}, "gap_eV": {"r²SCAN+rVV10": 0.73, "HSE06-D3(BJ)": 1.17}, "dipole_e_Å": -0.1, "other_bonds_since_the_reactants": "As4–As10 parted"}]}, "structures": {"about": "Positions in Å of the reacting groups and the atoms that hold them, with the vacuum along +z. The slab is periodic in its plane, so two bonded atoms may be printed a cell apart. The minima and saddles are r²SCAN+rVV10's.", "the path's start": "As4 6.23 6.20 16.72; As6 8.06 8.01 16.72; As10 7.19 4.41 15.27; As11 4.41 7.19 15.30; As12 9.84 7.07 15.24; As14 7.07 9.84 15.31; P75 6.15 8.77 19.29; H76 7.04 9.80 19.68; H77 5.09 9.20 20.12; H78 6.66 7.81 20.20", "the saddle": "As4 6.12 6.57 17.06; As6 8.06 8.11 16.49; As10 7.11 4.38 15.39; As11 4.36 7.32 15.44; As12 9.92 7.00 15.22; As14 7.01 9.98 15.25; P75 6.12 8.40 18.82; H76 7.81 8.74 18.02; H77 4.95 8.86 19.49; H78 6.56 7.47 19.80", "the path's end": "As4 6.09 6.67 17.23; As6 7.99 8.13 16.41; As10 7.11 4.35 15.42; As11 4.38 7.35 15.50; As12 9.88 6.97 15.22; As14 6.98 10.06 15.26; P75 5.64 8.32 18.95; H76 8.55 8.64 17.72; H77 4.69 7.45 19.54; H78 6.74 7.73 19.65"}, "notes_on_the_results": {"doubts": ["By the path's end, As4–As10 parted too. The equation doesn't show that, and the energies include it."]}, "run_times": ["relaxations with the learned potential PET-MAD and D3(BJ) (74 atoms): 29 s on 8 vCPUs (AMD EPYC).", "search for the step's paths with the learned potential PET-MAD and D3(BJ) (78 atoms): 893 s on 16 vCPUs (Intel Xeon).", "r²SCAN+rVV10 relaxation in VASP, with the learned potential PET-MAD choosing the steps, 5 runs (74 to 78 atoms): 357 to 894 s each on 32 vCPUs (AMD EPYC, Intel Xeon).", "r²SCAN+rVV10 single point in VASP, after a rough start in RPBE, 8 runs (74 to 78 atoms): 783 to 2,713 s each on 32 vCPUs (AMD EPYC).", "r²SCAN+rVV10 relaxation of a molecule in VASP, with the learned potential PET-MAD choosing the steps (4 atoms): 144 s on 8 vCPUs (AMD EPYC).", "r²SCAN+rVV10 single point of a molecule in VASP, after a rough start in RPBE (4 atoms): 100 s on 8 vCPUs (AMD EPYC).", "r²SCAN+rVV10 search for saddles and their ends in VASP, with the learned potential PET-MAD choosing the steps (78 atoms): 16,207 s on 32 vCPUs (AMD EPYC).", "rev-vdW-DF2 single point in VASP, after a rough start in RPBE, 5 runs (74 to 78 atoms): 617 to 1,083 s each on 32 vCPUs (AMD EPYC, Intel Xeon).", "RPBE single point in VASP, after a rough start in RPBE, 5 runs (74 to 78 atoms): 412 to 1,029 s each on 32 vCPUs (AMD EPYC).", "HSE06-D3(BJ) single point in VASP, after a rough start in RPBE, 5 runs (74 to 78 atoms): 6,633 to 17,724 s each on 32 vCPUs (AMD EPYC).", "rev-vdW-DF2 single point of a molecule in VASP, after a rough start in RPBE (4 atoms): 47 s on 8 vCPUs (AMD EPYC).", "RPBE single point of a molecule in VASP, after a rough start in RPBE (4 atoms): 17 s on 8 vCPUs (AMD EPYC).", "HSE06-D3(BJ) single point of a molecule in VASP, after a rough start in RPBE (4 atoms): 37 s on 8 vCPUs (AMD EPYC).", "r²SCAN+rVV10 force constants by finite differences in VASP, 4 runs (74 to 78 atoms): 8,202 to 10,998 s each on 32 vCPUs (AMD EPYC, Intel Xeon).", "r²SCAN+rVV10 force constants by finite differences in VASP (4 atoms): 666 s on 8 vCPUs (AMD EPYC)."]}